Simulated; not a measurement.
{"formula": "CaBiCuSe3", "space_group": "P2_1/m", "property": "large polarons", "method": {"name": "r²SCAN+rVV10, by Fröhlich's model and Feynman's solution of it, from the band masses, the Born charges and the vibrations at Γ, with the response to a field in r²SCAN", "program": "dft", "known_error": "In our tests on six simple semiconductors and halides, the electrons' coupling lay within 20% of the value that follows from measurements in five (listed by Devreese, arXiv:cond-mat/0004497) and was half of it in CuCl (whose measured phonon we took from memory), and holes, edges of d or f bands and compounds of Pb, Bi or Po weren't tested."}, "notes": ["Spin–orbit coupling is left out. Where an edge is made of the levels of Bi or Se, other than s levels, it can change that carrier's mass severalfold, and the other values change with the mass.", "Masses are in electron masses, at the polar phonons' energy from each band edge, and α is the Fröhlich coupling. The model leaves out short-range forces, which can trap a carrier whatever its α.", "Here k is in the reciprocal vectors of the cell that is given.", "The remaining notes are on the crystal's structure and ground state.", "The ground state's two gaps alone don't show whether spin–orbit coupling has inverted the bands.", "r²SCAN+rVV10 puts Cu's and Ag's filled d levels too high, so such a compound's gap is typically 0.6 to 1.1 eV too narrow, and can close.", "With spin–orbit coupling a gap in r²SCAN+rVV10 is usually too narrow, unless the bands are inverted, so it needn't be nearer the real one than the gap without."], "caution": "Some of these results are doubtful; see the notes after them.", "values": {"electron_frohlich_coupling": 1.17, "electron_polaron_binding_meV": 27, "electron_polaron_mass_m_e": 0.45, "hole_frohlich_coupling": 3.14, "hole_polaron_binding_meV": 76, "hole_polaron_mass_m_e": null, "mean_longitudinal_polar_phonon_meV": 23}, "structure": {"cell": {"a": 8.472, "b": 4.018, "c": 8.852, "beta": 101.45}, "sites": [["Ca", "2e", 0.1722, 0.25, 0.2413], ["Bi", "2e", 0.6664, 0.25, 0.1666], ["Cu", "2e", 0.0737, 0.25, 0.5738], ["Se", "2e", 0.0946, 0.25, 0.8675], ["Se", "2e", 0.585, 0.25, 0.8296], ["Se", "2e", 0.7773, 0.25, 0.4981]], "relaxed_in": "r²SCAN+rVV10", "starting_structure": "a calculated one from the Alexandria database"}, "ground_state": {"method": "r²SCAN+rVV10", "program": "dft", "energy_above_hull_meV_per_atom": 60, "magnetic_order": "none"}, "notes_on_the_results": {"notes": ["ε∞ is 9.47 and ε₀ is 31.3, and 1/ε∞ − 1/ε₀, as a mean over directions, is 0.0731. The longitudinal polar modes that screen most lie between 13 and 26 meV.", "Electrons, at a point near k = (0.5, 0, −0.28): the conductivity mass is 0.33, and α uses ⟨√m⟩² = 0.43. Summed over the polar modes, α is 1.17, and with a mean phonon of 23 meV the length √(ħ/2mω) is 19.6 Å. The polaron is bound by 27.4 meV, and its mass is 0.45. With the band's anisotropy, the coupling adds to the polaron's mass, to first order, as α = 1.62 would in a round band. By direction and band, the masses run from about 0.14 to 4.0 or more, so one mass stands for them only roughly.", "Holes, at the zone-boundary point k = (0, 0, 0.5): the conductivity mass is 1.1, and α uses ⟨√m⟩² = 3.1. Summed over the polar modes, α is 3.14, and with a mean phonon of 23 meV the length √(ħ/2mω) is 7.2 Å. The polaron is bound by 76.4 meV, and its mass is 4.9. With the band's anisotropy, the coupling adds to the polaron's mass, to first order, as α = 6.17 would in a round band. By direction and band, the masses run from about 0.42 to 99 or more, so one mass stands for them only roughly. The polaron's mass counts as no value, since at so strong a coupling it rises steeply with any error in α, and the carrier may trap itself. The conductivity mass and the polaron's mass are unsure, since they depend on how the band is interpolated and averaged between the calculated directions. At a point near k = (0.5, 0, −0.28) the valence bands are within 0.03 eV of this edge, which a parabola with that conductivity mass wouldn't be, so the holes' values are rough.", "Each band within 0.12 eV of an edge is calculated out to 0.4 Å⁻¹ from it, and interpolated smoothly between the calculated directions. The conductivity mass is from the carriers' mean squared speed in those bands, by Boltzmann's weights. Their kT is set to two fifths of the phonons' energy, so that a parabolic band's current would be carried at that energy.", "For the coupling and the range of masses, a band is taken as a parabola in each direction, which understates α and the polaron's mass where it flattens further out. Where it doesn't reach the phonons' energy, the parabola is fitted where it comes nearest to that, and is rough. In the coupling, a split-off band counts by its Boltzmann factor at 300 K, or is left out if it's over 0.04 eV away and flat in some direction. A polaron's mass is the conductivity mass times the factor that Feynman's whole solution gives for the ellipsoid that best fits its band.", "With so narrow a calculated gap, ε∞ and a light band's mass can be far off, and the polarons' values with them.", "Spin–orbit coupling more than halves the gap in r²SCAN+rVV10, so these values, which leave it out, may be far off."]}, "run_times": {"this_property": ["r²SCAN+rVV10 finite-difference Γ-point phonons with their ground state (12 atoms, 72 k-points): 3.5 min on 16 vCPUs (Intel Xeon).", "r²SCAN DFPT permittivity and Born charges with their ground state (12 atoms, 72 k-points, further k-points of its own for the field's response): 2.4 min on 16 vCPUs (Intel Xeon).", "r²SCAN+rVV10 single point with band energies, 2 runs (12 atoms, 36 k-points): 18 s (bands at 197 k-points) and 20 s (bands at 105 k-points) on 16 vCPUs (Intel Xeon).", "r²SCAN+rVV10 single point with band energies, 3 runs (12 atoms, 36 k-points): from 10 s (bands at 1 k-point) to 20 s (bands at 15 k-points) on 4 vCPUs (Intel Xeon), summing to 48 s.", "Together these used 1.8 vCPU-hours."]}}